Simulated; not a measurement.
{"formula": "KH7C3O3", "space_group": "C2/m", "property": "spin–orbit splittings at the band edges", "method": {"name": "r²SCAN with spin–orbit coupling", "program": "dft", "known_error": "In our tests on 11 semiconductors with no atom heavier than tellurium, r²SCAN's split-off energies were typically 5% under the measured ones (in Carrier and Wei, arXiv:cond-mat/0403409), while its gaps are usually too narrow, and its spin splittings have had only one test against measurement (Sakano et al., arXiv:1205.3005)."}, "notes": ["The bands, and so the gap, were made self-consistent with spin–orbit coupling, with no atom moved.", "The crystal has an inversion, which with time reversal keeps every level twofold, so no band's spins are split.", "Coordinates of k are in the reciprocal axes of the conventional cell.", "The remaining notes are on the crystal's structure and ground state.", "The gap in r²SCAN+rVV10 is typically 20 to 30% too narrow, by our tests."], "structure": {"cell": {"a": 7.339, "b": 7.347, "c": 8.872, "beta": 92.93}, "sites": [["K", "4i", 0.213, 0, 0.4367], ["H", "4i", 0.3718, 0, 0.9247], ["H", "8j", 0.0129, 0.3215, 0.6821], ["H", "8j", 0.0893, 0.1648, 0.9035], ["H", "8j", 0.2249, 0.2107, 0.1624], ["C", "4i", 0.2988, 0, 0.8116], ["C", "8j", 0.1834, 0.1732, 0.8108], ["O", "4i", 0.4205, 0, 0.6956], ["O", "8j", 0.0863, 0.2022, 0.6709]], "relaxed_in": "r²SCAN+rVV10", "starting_structure": "a measured one from the Crystallography Open Database"}, "values": {"r²SCAN_gap_without_the_coupling_eV": 4.48, "r²SCAN_gap_with_the_coupling_eV": 4.48, "valence_top_at": "zone-boundary point k = (0, 1, 0)", "conduction_bottom_at": "Γ", "valence_spin_splitting_meV": 0, "valence_spin_splitting_coefficient_α_eV_Å": 0, "conduction_spin_splitting_meV": 0, "conduction_spin_splitting_coefficient_α_eV_Å": 0}, "ground_state": {"method": "r²SCAN+rVV10", "program": "dft", "energy_above_hull_meV_per_atom": 167, "magnetic_order": "none"}, "notes_on_the_results": {"notes": ["Without the coupling, neither edge is a threefold level that lies clear of the other bands, so no split-off energy is given."]}, "run_times": {"this_property": ["r²SCAN single point (28 atoms, 36 k-points): 8 s on 4 vCPUs (AMD EPYC).", "r²SCAN single point (28 atoms, 150 k-points): 10 s on 16 vCPUs (AMD EPYC).", "r²SCAN single point with band energies (28 atoms, 36 k-points, bands at 88 k-points): 7 s on 16 vCPUs (AMD EPYC).", "r²SCAN single point with band energies (28 atoms, 36 k-points, bands at 10 k-points): 8 s on 4 vCPUs (AMD EPYC).", "r²SCAN+SOC single point with band energies (28 atoms, 36 k-points, with a search for the band edges over many further k-points): 10 s on 16 vCPUs (AMD EPYC).", "Together these used 8.3 vCPU-minutes."]}}